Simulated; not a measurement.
{"material": "amorphous SiO₂/largely crystalline HfO₂ with an oxide layer of 75% Sc and 25% Nb", "family": "dipole layers between amorphous silica and largely crystalline hafnia", "design": {"dopant": "Sc", "codopant": "Nb", "share": 25}, "added_cations_1e14_per_cm2": {"Nb": 1.81, "Sc": 5.44}, "method": "Learned potentials made this structure. NEP89 quenched the two films, and PET-MAD relaxed them, and then, with every mass set to 25 u, melted the middle of the stack at 5000 K, held it at 3200 K for 4.5 ps, cooled it to 1400 K in 9 ps and then to 100 K, and relaxed it. r²SCAN at 500 eV (PAW, Γ point, dipole correction) then relaxed it for up to 12 steps, towards 0.12 eV/Å. Atoms tagged 0 stayed where the potentials put them, and those tagged 2 moved as one body. The undoped stacks' and crystalline oxides' values were calculated beforehand in the DFT code, with the same PAW files. A threshold shift is the vacuum step of a blank, which is the same stack with a layer of HfO₂, less this stack's.", "check_against_measurements": "This method missed its check: for six elements, differences between mean shifts were 0.32 V off, where 0.25 was allowed and predicting no change gives 0.44. That supports a large change's direction, and not its size. The other quantities are unchecked. No measured shift was compared for Nb. Measured with Sc alone, in other stacks: −0.05 V for a whole film of its oxide, with fixed charge taken out (Adachi et al., ECS Transactions 11(4), 157, 2007).", "limits": "There is no silicon channel, gate metal or fixed charge, and the layer was put at the interface by hand. The potentials have no explicit long-range electrostatics. PET-MAD's energies favour large dipoles more than r²SCAN's do, so it probably exaggerates differences between layers. The slab's free faces can set its gap. The melt's height is fixed by an assumed volume for each oxide, which the added thickness mostly repeats.", "note": "This is one small glass. Its step scatters from glass to glass by 0.6 to 1.2 V, depending on the layer, so only the mean of many is a prediction. A state's shares are as the DFT code divides it among the atoms, and another division would give other shares.", "zero_of_the_shifts": "The blank only adds HfO₂ to HfO₂, which should shift nothing, yet its vacuum step lies 0.26 ± 0.05 V from that of the stack with no layer, for an unknown cause. So the zero of these shifts is unsure by about that much, and those from the blank were mostly more negative than the measured ones. This layer's mean shift is negative from the blank and positive from the stack with no layer, so the calculation doesn't show which way it moves a threshold.", "threshold_shift_of_all_cells_V": {"mean": -0.209, "standard_error": 0.058, "cells": 128, "mean_from_the_stack_with_no_layer": 0.055}, "r2SCAN": {"vacuum_step_hafnia_less_silica_eV": -1.018, "slab_gap_eV": 3.987, "highest_filled_state_shares": {"O": 0.94, "Si": 0.0, "Hf": 0.06, "Nb": 0.0, "Sc": 0.0}, "lowest_empty_state_shares": {"O": 0.32, "Si": 0.01, "Hf": 0.05, "Nb": 0.56, "Sc": 0.06}, "threshold_shift_V": -0.409, "largest_force_left_eV_per_angstrom": 0.218, "dopants": {"Nb": {"effective_coordination_number": 4.6, "oxygen_bond_angstrom": 1.921, "share_of_its_oxygens_on_Si": 0.3, "share_of_its_oxygens_on_Hf": 0.4}, "Sc": {"effective_coordination_number": 4.86, "oxygen_bond_angstrom": 2.078, "share_of_its_oxygens_on_Si": 0.39, "share_of_its_oxygens_on_Hf": 0.52}}, "Si_O_Si_bridges": 43, "oxygens_on_one_Si": 10, "O_O_bonds": 0}, "structure_from_the_learned_potentials": {"cell_angstrom": [10.5, 10.5, 29.0], "elements": "O Si Si Si O O O Si O O O Si Si O Si O Si Si Si O Si O O Si O O O Si Si O O O O O Si O O Si O O Si O O O O Si O O Si O O O O Si O Si O O O Si Si O O Si O O O O O O O O O O O O O O O Hf O O O Hf O O O Hf O O Hf O Hf O O O O Hf O O O Hf O O Hf O O Hf Hf Hf O O O Hf O Hf O O O O O Hf Hf Hf Hf O O O Hf Hf O O Hf O O O Hf Hf Hf O Hf O O O O O Nb O O O O Sc Sc O Sc Sc O O O O O Sc Nb O O Sc", "tags": "0011110000011011100100011010011000111010011111001101010011111000110111101221211111121212122121112112222112212112212122121212211112221222112122211111111111111111111111", "positions_angstrom": [[3.377, 3.662, 5.923], [4.443, 4.417, 6.906], [6.937, 6.275, 9.117], [3.768, 0.629, 12.556], [7.319, 6.992, 12.867], [0.622, 5.422, 11.514], [4.053, 10.207, 8.371], [3.452, 9.07, 7.368], [10.32, 10.194, 5.736], [0.429, 7.787, 7.019], [9.6, 4.135, 7.234], [3.713, 7.318, 11.317], [4.635, 10.103, 9.918], [0.727, 4.237, 5.279], [7.178, 3.409, 16.092], [3.808, 0.6, 10.909], [0.704, 7.046, 11.3], [1.226, 7.245, 8.368], [0.24, 4.218, 8.353], [6.175, 4.007, 12.66], [5.361, 7.169, 6.851], [0.87, 9.965, 8.191], [9.397, 2.346, 5.245], [8.249, 7.526, 11.671], [0.424, 1.081, 10.285], [4.699, 8.564, 6.464], [8.436, 1.138, 11.204], [9.644, 3.925, 5.647], [10.428, 0.563, 8.866], [2.161, 7.538, 11.851], [8.955, 10.228, 9.204], [4.219, 6.012, 6.784], [7.773, 5.666, 7.878], [6.551, 6.678, 5.859], [10.017, 1.282, 11.669], [4.143, 3.725, 11.064], [10.051, 3.86, 9.781], [0.819, 9.331, 6.691], [4.225, 2.095, 13.058], [2.749, 7.837, 8.206], [1.814, 3.294, 6.125], [7.974, 6.848, 10.207], [2.357, 0.297, 13.29], [4.797, 10.068, 13.11], [8.188, 2.285, 13.568], [4.583, 3.575, 12.61], [6.019, 4.172, 6.514], [0.948, 5.666, 8.464], [7.822, 10.37, 10.372], [6.248, 0.001, 9.906], [9.992, 1.498, 7.613], [9.838, 7.572, 12.019], [1.41, 1.772, 5.715], [4.454, 4.738, 9.853], [2.364, 9.515, 6.24], [7.235, 5.285, 6.369], [4.688, 7.041, 12.569], [3.948, 4.585, 13.718], [0.627, 7.684, 9.808], [10.096, 4.169, 11.401], [7.697, 3.752, 13.257], [4.112, 3.984, 8.431], [5.928, 7.349, 8.379], [10.37, 1.303, 6.031], [6.031, 5.132, 9.815], [0.035, 2.771, 12.099], [1.483, 3.366, 7.723], [7.701, 9.09, 11.447], [4.379, 8.611, 10.544], [8.685, 4.52, 12.178], [3.631, 6.094, 10.223], [8.346, 4.826, 5.252], [0.214, 7.032, 17.842], [3.513, 5.433, 21.937], [0.012, 0.182, 21.934], [8.911, 1.508, 20.112], [7.012, 7.96, 21.747], [7.027, 1.312, 18.397], [10.365, 1.062, 15.33], [3.733, 8.119, 19.683], [5.508, 9.284, 19.69], [1.822, 1.631, 19.955], [5.382, 9.642, 16.873], [0.013, 3.959, 23.323], [8.261, 10.123, 16.72], [8.761, 2.665, 23.694], [8.758, 3.989, 19.65], [1.762, 1.295, 22.217], [3.634, 1.696, 18.018], [5.261, 7.917, 23.702], [3.513, 3.957, 23.32], [8.583, 7.211, 15.797], [5.264, 1.294, 22.217], [1.796, 7.118, 19.947], [3.221, 9.712, 18.609], [0.511, 8.533, 14.746], [3.511, 2.706, 21.733], [7.182, 8.495, 16.085], [5.131, 1.603, 20.148], [1.766, 5.105, 23.754], [3.512, 0.179, 21.931], [8.762, 6.551, 22.234], [1.762, 2.665, 23.687], [10.303, 4.677, 15.126], [1.795, 5.707, 18.23], [8.763, 10.362, 23.751], [0.013, 5.435, 21.941], [7.038, 7.847, 19.645], [0.011, 9.214, 23.329], [1.86, 0.57, 17.906], [2.27, 10.079, 16.132], [5.262, 2.664, 23.689], [0.005, 2.71, 21.736], [9.001, 0.401, 18.384], [5.263, 5.104, 23.752], [10.33, 8.024, 19.527], [0.003, 7.961, 21.748], [8.76, 7.918, 23.709], [6.782, 4.091, 17.525], [7.011, 2.708, 21.734], [6.338, 2.124, 15.638], [8.762, 1.298, 22.219], [7.083, 2.984, 19.593], [5.264, 6.546, 22.23], [7.014, 3.957, 23.322], [8.76, 6.81, 20.121], [3.658, 7.112, 17.912], [0.078, 1.756, 17.966], [5.192, 0.405, 18.466], [3.512, 9.213, 23.326], [7.014, 5.433, 21.939], [1.764, 10.36, 23.748], [0.033, 3.094, 19.619], [5.261, 10.36, 23.748], [1.76, 7.918, 23.701], [8.764, 5.106, 23.755], [5.295, 5.496, 17.986], [3.49, 3.03, 19.602], [7.012, 9.212, 23.328], [5.242, 6.714, 20.06], [1.762, 6.547, 22.231], [7.013, 0.18, 21.934], [3.51, 7.958, 21.745], [1.766, 4.276, 19.838], [0.38, 9.813, 18.684], [7.33, 9.644, 14.403], [0.083, 3.216, 16.149], [5.468, 7.782, 15.017], [4.986, 5.325, 15.988], [1.966, 5.895, 16.157], [5.342, 4.102, 19.592], [3.827, 8.644, 16.352], [3.18, 4.408, 15.679], [3.443, 4.434, 17.907], [7.95, 0.961, 15.046], [5.629, 5.896, 14.109], [8.516, 9.185, 19.328], [10.302, 0.16, 12.791], [7.355, 4.481, 14.772], [6.582, 7.164, 17.811], [0.33, 4.253, 17.772], [10.443, 6.754, 15.73], [0.886, 10.293, 14.396], [8.65, 2.706, 16.355], [1.895, 2.806, 15.903], [6.09, 8.702, 13.153]]}, "structure_after_r2SCAN": {"cell_angstrom": [10.5, 10.5, 29.0], "elements": "O Si Si Si O O O Si O O O Si Si O Si O Si Si Si O Si O O Si O O O Si Si O O O O O Si O O Si O O Si O O O O Si O O Si O O O O Si O Si O O O Si Si O O Si O O O O O O O O O O O O O O O Hf O O O Hf O O O Hf O O Hf O Hf O O O O Hf O O O Hf O O Hf O O Hf Hf Hf O O O Hf O Hf O O O O O Hf Hf Hf Hf O O O Hf Hf O O Hf O O O Hf Hf Hf O Hf O O O O O Nb O O O O Sc Sc O Sc Sc O O O O O Sc Nb O O Sc", "tags": "0011110000011011100100011010011000111010011111001101010011111000110111101221211111121212122121112112222112212112212122121212211112221222112122211111111111111111111111", "positions_angstrom": [[3.377, 3.662, 5.923], [4.443, 4.417, 6.906], [6.961, 6.302, 9.106], [3.856, 0.78, 12.593], [7.319, 7.2, 12.728], [0.781, 5.532, 11.411], [4.053, 10.207, 8.371], [3.452, 9.07, 7.368], [10.32, 10.194, 5.736], [0.429, 7.787, 7.019], [9.6, 4.135, 7.234], [3.757, 7.382, 11.236], [4.722, 10.15, 9.87], [0.727, 4.237, 5.279], [7.445, 3.92, 15.87], [3.999, 0.589, 10.971], [0.758, 7.158, 11.246], [1.226, 7.245, 8.368], [0.24, 4.218, 8.353], [6.337, 4.246, 12.459], [5.361, 7.169, 6.851], [0.87, 9.965, 8.191], [9.397, 2.346, 5.245], [8.32, 7.651, 11.569], [0.439, 1.116, 10.268], [4.699, 8.564, 6.464], [8.472, 1.267, 11.101], [9.644, 3.925, 5.647], [10.428, 0.563, 8.866], [2.219, 7.706, 11.715], [8.982, 10.243, 9.15], [4.219, 6.012, 6.784], [7.773, 5.666, 7.878], [6.551, 6.678, 5.859], [10.041, 1.433, 11.635], [4.214, 3.722, 11.049], [10.064, 3.889, 9.763], [0.819, 9.331, 6.691], [4.809, 2.059, 12.967], [2.749, 7.837, 8.206], [1.814, 3.294, 6.125], [8.024, 6.929, 10.137], [2.34, 1.039, 13.028], [4.384, 9.985, 13.428], [8.284, 2.57, 13.359], [4.816, 3.615, 12.548], [6.019, 4.172, 6.514], [0.948, 5.666, 8.464], [7.871, 10.486, 10.292], [6.308, 0.1, 9.806], [9.992, 1.498, 7.613], [9.892, 7.658, 11.979], [1.41, 1.772, 5.715], [4.486, 4.75, 9.839], [2.364, 9.515, 6.24], [7.235, 5.285, 6.369], [4.682, 7.148, 12.515], [4.157, 4.602, 13.632], [0.588, 7.75, 9.755], [10.226, 4.31, 11.33], [7.849, 4.051, 13.055], [4.112, 3.984, 8.431], [5.928, 7.349, 8.379], [10.37, 1.303, 6.031], [6.059, 5.16, 9.807], [0.105, 2.916, 12.042], [1.483, 3.366, 7.723], [7.764, 9.201, 11.322], [4.567, 8.658, 10.538], [8.827, 4.8, 11.999], [3.67, 6.124, 10.19], [8.346, 4.826, 5.252], [0.571, 7.753, 17.423], [3.909, 6.235, 21.465], [0.407, 0.984, 21.462], [9.257, 2.262, 19.621], [7.407, 8.763, 21.274], [7.398, 1.984, 17.949], [10.744, 1.436, 15.427], [4.112, 8.942, 19.164], [5.917, 10.049, 19.098], [2.228, 2.413, 19.498], [5.666, 10.343, 16.3], [0.408, 4.761, 22.85], [8.465, 10.59, 16.277], [9.156, 3.468, 23.222], [9.081, 4.782, 19.285], [2.158, 2.098, 21.744], [4.025, 2.519, 17.498], [5.657, 8.72, 23.23], [3.909, 4.76, 22.847], [8.951, 7.701, 15.263], [5.66, 2.097, 21.744], [2.184, 7.934, 19.494], [3.564, 10.613, 18.266], [0.997, 8.926, 14.553], [3.906, 3.509, 21.261], [7.515, 8.882, 15.651], [5.504, 2.344, 19.645], [2.162, 5.908, 23.281], [3.908, 0.982, 21.458], [9.158, 7.353, 21.762], [2.157, 3.467, 23.215], [10.618, 5.103, 14.666], [2.151, 6.472, 17.861], [9.158, 11.164, 23.278], [0.409, 6.237, 21.469], [7.445, 8.658, 19.194], [0.407, 10.017, 22.857], [2.204, 1.408, 17.372], [2.67, 10.741, 15.703], [5.658, 3.466, 23.216], [0.4, 3.513, 21.263], [9.351, 1.15, 17.804], [5.658, 5.907, 23.28], [10.724, 8.848, 19.058], [0.399, 8.764, 21.275], [9.155, 8.721, 23.236], [7.204, 4.764, 17.223], [7.407, 3.511, 21.262], [6.415, 2.725, 15.522], [9.157, 2.1, 21.747], [7.463, 3.678, 19.159], [5.66, 7.349, 21.758], [7.409, 4.76, 22.85], [9.168, 7.628, 19.657], [4.02, 7.843, 17.458], [0.402, 2.557, 17.668], [5.528, 1.16, 17.882], [3.908, 10.016, 22.853], [7.41, 6.236, 21.466], [2.159, 11.163, 23.275], [0.337, 3.904, 19.213], [5.657, 11.162, 23.276], [2.155, 8.721, 23.228], [9.16, 5.909, 23.282], [5.654, 6.21, 17.682], [3.86, 3.741, 19.178], [7.408, 10.015, 22.856], [5.638, 7.513, 19.599], [2.158, 7.35, 21.758], [7.409, 0.982, 21.462], [3.906, 8.76, 21.273], [2.059, 5.071, 19.413], [0.736, 10.584, 18.111], [7.276, 10.083, 13.94], [0.327, 3.768, 15.861], [5.772, 8.101, 14.731], [5.313, 5.729, 15.733], [2.31, 6.362, 15.798], [5.73, 4.859, 19.236], [4.206, 9.332, 15.586], [3.503, 4.782, 15.571], [3.795, 5.18, 17.645], [7.718, 1.328, 14.79], [5.821, 6.131, 13.875], [8.92, 10.001, 18.892], [10.298, 0.404, 12.834], [7.619, 4.877, 14.497], [7.014, 7.818, 17.396], [0.555, 5.022, 17.312], [10.815, 7.183, 15.398], [1.118, 10.736, 14.306], [8.898, 3.131, 16.03], [2.143, 3.209, 15.794], [6.052, 8.935, 12.868]]}, "run_times": ["melt and quench of 2 cells with the learned potential PET-MAD, 64 runs (166 atoms): 2,977 to 4,756 s each on 4 vCPUs (AMD EPYC, Intel Xeon).", "r²SCAN relaxation, 128 runs (166 atoms): 106 to 1,069 s each on 16 vCPUs (AMD EPYC, Intel Xeon).", "HSE06 single point, 4 runs (166 atoms): 467 to 502 s each on 16 vCPUs (AMD EPYC)."]}